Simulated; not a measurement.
{"formula": "K2CeAu2Se4", "space_group": "C2/m", "property": "relaxed structure and formation energy", "method": {"name": "r²SCAN+rVV10", "program": "dft", "known_error": "On compounds with a large volume per atom in our tests, it missed measured formation enthalpies by 0.06 eV per atom and volumes by 1.7% on average. Its competing phases and elements may have used any of our builds. Put on one zero, their energies agreed within 0.13 meV per atom in nine of ten, but about one magnetic run in fifty ended in another state."}, "notes": ["A learned potential took the relaxation's first steps, and DFT finished it. No distortion of lower symmetry was looked for, except any that an order of spins or orbitals brings, so the crystal may be unstable against one.", "The values with spin–orbit coupling rest on a further run, with no atom moved. All the others leave it out.", "The hull is built from a list of measured and predicted phases of these elements, in the same method. Most of those were relaxed by a learned potential and then loosely by DFT, which in a few left the potential's cell as it was.", "In our tests the cohesive energies of 22 transition metals missed by 0.4 eV per atom on average, and a compound carries its elements' errors in proportion.", "A label such as Se1 counts that element's sites, in the structure's order.", "The formation energy is relative to bcc K, fcc Ce, fcc Au and trigonal Se.", "Our list of phases has no other structure of this formula, so none was compared.", "r²SCAN leaves the 4f electron of trivalent Ce at the Fermi level, which can make an insulator a metal. A partly filled 4f shell has several states in r²SCAN, and a calculation can end in one that is up to 0.1 eV per atom above the lowest.", "Its two gaps alone don't show whether spin–orbit coupling has inverted the bands."], "caution": "Some of these results are doubtful; see the notes after them.", "structure": {"cell": {"a": 15.108, "b": 4.184, "c": 7.909, "beta": 110.16}, "sites": [["K", "4i", 0.1334, 0, 0.5776], ["Ce", "2a", 0, 0, 0], ["Au", "4i", 0.3232, 0, 0.007], ["Se", "4i", 0.1979, 0, 0.2103], ["Se", "4i", 0.4895, 0, 0.2483]], "relaxed_in": "r²SCAN+rVV10", "before_relaxation": {"source": "a calculated one from the Alexandria database", "space_group": "C2/m", "cell": {"a": 15.412, "b": 4.256, "c": 8.046, "beta": 109.79}, "sites": [["K", "4i", 0.1341, 0, 0.58], ["Ce", "2a", 0, 0, 0], ["Au", "4i", 0.3248, 0, 0.0056], ["Se", "4i", 0.1965, 0, 0.2038], ["Se", "4i", 0.4894, 0, 0.2444]]}}, "values": {"formation_energy_eV_per_atom": -1.147, "energy_above_hull_meV_per_atom": 57, "cohesive_energy_eV_per_atom": 3.88, "band_gap_eV": 0.17, "gap_is_direct": false, "least_direct_gap_eV": 0.25, "density_g_per_cm3": 6.57, "volume_Å3_per_atom": 26.07, "magnetic_order": "none", "formation_energy_with_spin_orbit_eV_per_atom": -1.144, "band_gap_with_spin_orbit_eV": 0.07, "least_direct_gap_with_spin_orbit_eV": 0.2, "dimensions_of_bonding": 3, "is_polar": false, "nearest_neighbours_Å": {"Au–Se": 2.58, "Ce–Se": 2.88, "K–Se": 3.28}, "neighbours": {"K": "7 Se at 3.28 to 3.46 Å", "Ce": "6 Se (2 at 2.88 and 4 at 2.91 Å) and 4 Au at 3.41 Å [CeSe₆ octahedron, angles 84 to 96°]", "Au": "4 Se (1 at 2.58, 2 at 2.66 and 1 at 2.87 Å), 2 Au at 3.02 Å and 2 Ce at 3.41 Å [AuSe₄ tetrahedron, uneven bonds, angles 104 to 114°]", "Se1": "3 Au (2 at 2.66 and 1 at 2.87 Å), 1 Ce at 2.88 Å and 3 K (2 at 3.28 and 1 at 3.37 Å)", "Se2": "1 Au at 2.58 Å, 2 Ce at 2.91 Å and 4 K (2 at 3.39 and 2 at 3.46 Å)"}, "shortest_distances_of_other_pairs_Å": {"K–Au": 3.61, "K–K": 3.79}, "lowest_mixture_of_other_formulas": [{"formula": "KAuSe2", "space_group": "P4/mbm", "share_of_atoms": 0.444, "formation_energy_eV_per_atom": -0.683, "structure_is_from": "the Materials Project"}, {"formula": "KCeSe2", "space_group": "R-3m", "share_of_atoms": 0.444, "formation_energy_eV_per_atom": -2.028, "structure_is_by_analogy": true}, {"formula": "Au", "share_of_atoms": 0.111}], "energy_above_that_mixture_meV_per_atom": 57}, "notes_on_the_results": {"notes": ["With a gap as narrow as this crystal's, r²SCAN+rVV10 can put the wrong valley lowest, as it does in Ge.", "Through its 6 Se, Ce shares edges with 2 Ce and 4 Au, and corners with 2 Au. Through its 4 Se, Au shares edges with 2 Ce and 2 Au, and corners with 1 Ce and 2 Au (Au–Se–Au 104°). That count leaves out K.", "No lower state came from starting with parallel or opposed spins. The first, coarse run had moments, which died in the relaxation.", "The band gap is indirect, from Γ to the zone-boundary point k = (0.5, 0.5, 0). The least direct gap lies at Γ. Here k is in the reciprocal axes of the conventional cell.", "In r²SCAN+rVV10, a gap as narrow as this crystal's is often half the real one, or less.", "Its Ce comes out tetravalent, with no moment, which is doubtful in a compound without N, O, F or Cl: in our tests Ce was trivalent in all 30 such compounds that had a gap and a measured structure, though most of their formulas ask for that. So the real crystal, if it exists, may have moments on Ce, and then a narrower gap or none, whatever the method's usual error."]}, "run_times": {"relaxation_and_ground_state": ["The learned potential PET-MAD, first guess at the structure, which DFT may not use (9 atoms): 11 s on 4 vCPUs (Intel Xeon).", "r²SCAN+rVV10 single point, 8 runs (9 atoms): from 12 s (80 k-points, light settings) to 37 s (48 k-points, spin-polarised) on 4 vCPUs (Intel Xeon), summing to 2.6 min.", "r²SCAN+rVV10 single point, 7 runs: from 8 s (9 atoms, 200 k-points) to 27 s (18 atoms, 48 k-points, spin-polarised, light settings) on 16 vCPUs (Intel Xeon), summing to 1.8 min.", "r²SCAN+rVV10 relaxation, 2 runs (9 atoms, 160 k-points, spin-polarised, 7 steps): 25 to 41 s each on 16 vCPUs (Intel Xeon).", "r²SCAN+rVV10 single point with band energies (9 atoms, 108 k-points, bands at 179 k-points): 12 s on 16 vCPUs (Intel Xeon).", "r²SCAN+rVV10 single point with band energies (9 atoms, 108 k-points, bands at 28 k-points): 41 s on 4 vCPUs (Intel Xeon).", "r²SCAN+rVV10+SOC single point with band energies, 2 runs (9 atoms, 60 k-points): 19 s (with a search for the band edges over many further k-points) and 22 s (bands at 11 k-points) on 16 vCPUs (Intel Xeon).", "Together these used 74 vCPU-minutes."]}}